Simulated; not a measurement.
{"formula": "CuGaO2", "space_group": "R-3m", "property": "the optical frequencies, with the atoms that move in each", "method": {"name": "lattice dynamics at Γ, starting from the crystal as relaxed in BEEF-vdW", "program": "VASP 6.6.1", "run_in": "BEEF-vdW", "as_run": ["VASP calculated the vibrations at Γ from displacements in BEEF-vdW, for the relaxed crystal."], "in_general": "The harmonic frequencies at the zone centre of the primitive cell are calculated in the ground state's own method and magnetic order, for a metal or an insulator. They leave out the longitudinal shift, anharmonicity and the rest of the zone, so they can't show that a crystal is stable. Against 15 or more crystals' measurements, r²SCAN's and HSE06's highest frequency was typically 2 or 3% off, more if soft. Our DFT code gives the force constants, or VASP the forces on displaced atoms, from which our own scripts take them. The scripts impose the crystal's symmetry and the acoustic sum rule, and find the modes."}, "notes": ["VASP calculated the vibrations at Γ from displacements in BEEF-vdW, for the relaxed crystal."], "structure": {"cell": {"a": 3.037, "c": 17.419}, "sites": [["Cu", "3a", 0, 0, 0], ["Ga", "3b", 0, 0, 0.5], ["O", "6c", 0, 0, 0.1082]], "relaxed_in": "BEEF-vdW", "starting_structure": "a calculated one from the Materials Project"}, "values": {"lowest_optical_vibration_at_Γ_in_cm⁻¹": 125, "highest_vibration_at_Γ_without_the_longitudinal_shift_in_cm⁻¹": 664}, "notes_on_the_results": {"notes": ["Optical vibrations at Γ in cm⁻¹, each with the element that has the largest share of its kinetic energy: 125 (×2, 60% Cu), 326 (51% Ga), 338 (×2, 100% O), 347 (×2, 77% O), 566 (80% O), 664 (100% O). In a polar crystal these are the transverse frequencies.", "Each element's frequency in cm⁻¹, if one of its atoms moved in every primitive cell, all in step, with the other atoms held, as a root mean square over sites and directions: Cu 198, Ga 214 and O 430. That leaves out the forces between an atom and its own copies, the nearest 3.0 Å away, so an atom that moved alone could be far faster. The root mean square of all the frequencies at Γ, with the three acoustic ones as zero, is 337 cm⁻¹."]}, "run_times": {"this_calculation": ["VASP, BEEF-vdW forces in one displaced cell for Γ phonons, 6 runs (4 atoms, 500 k-points): 64 to 83 s each on 16 vCPUs (AMD EPYC), summing to 7.0 min."]}}